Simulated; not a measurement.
{"reaction": "PH2Et → PH + C2H6", "what": "Reductive elimination of H–Et from ethylphosphine, in the gas", "ligands": {"Et": "ethyl"}, "about": "Each species is calculated as one uncharged molecule in vacuum, in its lowest form found, whatever its form in a real solid, liquid or vapour. Molecules are chosen to fill series, and some have never been made.", "series": ["Reductive elimination of H–Et from MH2Et, in the gas", "Reductive elimination of H–X from PH2X, in the gas"], "method": {"program": "The DFT code, in Gaussian basis sets, with all electrons and scalar relativity (X2C).", "structures": "Shapes, conformers and spins were searched with the learned potential OrbMol-v2. The lowest few of each spin were then relaxed in PBE0-D3(BJ), which also gave the harmonic vibrations. That used x2c-TZVPPall on C and H, and the energies' basis on other atoms.", "energies": "Single points on those structures, each with a search for lower electronic states, in x2c-TZVPPall (quadruple zeta from K on) with added diffuse functions, and with no counterpoise correction. Open shells are unrestricted, and so is a singlet where that lowers it. Each species has the spin that is lowest in ωB97M-V, which is the main method. ωB97M(2) is a double hybrid.", "CCSD(T)": "On restricted Hartree–Fock orbitals, in x2c-TZVPPall, plus MP2's change on going to x2c-QZVPPall with added diffuse functions. Hf to Hg instead have cc-pwCVTZ-PP and cc-pwCVQZ-PP, with core potentials. The valence is correlated, with any shells just under it, and the rest is frozen. It isn't extrapolated to a complete basis.", "thermal_terms": "An ideal gas at 1 bar, of rigid rotors with PBE0-D3(BJ)'s unscaled harmonic vibrations. The entropy of modes under about 100 cm⁻¹ is damped by Grimme's formula. Only one conformer counts, so entropies and free energies of floppy molecules are rough. All the methods share these terms, and the spin–orbit shift.", "charges_and_bond_orders": "Intrinsic charges and spin populations come from the DFT code's own form of intrinsic atomic orbitals, and bond orders are Wiberg–Mayer indices in similar orbitals.", "spin_orbit_coupling": "Only degenerate radicals' first-order lowering is counted, from their PBE0 orbitals, or for a free atom from the DFT code's built-in PBE atom."}, "check_against_measurements": "This reaction counts as unchecked, as the check had too few cases like it. On 16 measured enthalpies of reductive elimination (of H2, CH4, SiH4 or a halogen, mostly from groups 13 and 14), ωB97M-V is off by a mean of 11 kJ/mol (3.7%), and passes the marks that were set beforehand.", "check_of_the_search": "Of 139 random reactions that were searched again, with 2.5 times the effort and other random starts, 0 of 263 species and 2 of 32 saddles came out over 4 kJ/mol lower. The largest fall in a barrier was 41 kJ/mol (13%). The reaction enthalpies moved by a mean of 0.1 kJ/mol (0.04%). That leaves out 1 whose repeat hadn't ended.", "products_less_reactants": {"enthalpy_at_298_K_kJ_per_mol": {"ωB97M-V": 200.2, "PBE0-D3(BJ)": 192.6, "r²SCAN-D4": 185.1, "ωB97M(2)": 194.0, "CCSD(T)": 184.9}, "agreement": "The 5 values agree on its sign. They span 15 kJ/mol, or 8% of ωB97M-V's.", "its_parts_kJ_per_mol": {"ωB97M-V electronic energy": 203.6, "spin–orbit shift": 0.0, "PBE0-D3(BJ) zero-point energy": -8.4, "heating to 298 K": 5.0}, "PBE0-D3(BJ)_entropy_at_298_K_J_per_mol_K": 135, "ωB97M-V_Gibbs_energy_at_1_bar_kJ_per_mol": {"298 K": 160, "500 K": 133, "700 K": 106}, "D3(BJ)_dispersion's_part_of_PBE0's_value_kJ_per_mol": 7.5}, "barrier": {"path": "One step, in the reactant's spin, in which a hydrogen moves from the centre to the ligand, which leaves. No other mechanism was searched, and one may be faster. No saddle in the product's spin was searched, nor the crossing to it, so the real rate may be higher or lower by powers of ten.", "no_result": "The learned potential OrbMol-v2 found a saddle point, but neither PBE0-D3(BJ) nor ωB97M-V gave one from it that joins these reactants and products. That doesn't show that there is none."}, "species": [{"species": "PH2Et", "name": "ethylphosphine", "formula": "C2H7P", "spin": "singlet", "starts_relaxed": {"by the learned potential": 24, "by DFT, until clearly higher": 2}, "in_PBE0-D3(BJ)": {"bonds_to_the_centre": [{"ligand": "H", "count": 2, "distances_Å": {"P–H": 1.422}, "bond_order": 0.98, "relaxed_force_constant_N_per_m": 326, "ligand's_intrinsic_charge_e": -0.02}, {"ligand": "Et", "count": 1, "distances_Å": {"P–C": 1.852}, "bond_order": 1.0, "relaxed_force_constant_N_per_m": 273, "ligand's_intrinsic_charge_e": -0.13}], "angles_degrees": {"C–P–H": [97], "H–P–H": [93]}, "centre's_charge_e": {"intrinsic": 0.17, "Bader": 1.48}, "dipole_moment_D": 1.33, "highest_filled_level_eV": -7.12, "orbital_gap_eV": 6.87, "zero_point_energy_kJ_per_mol": 218.7, "entropy_at_298_K_J_per_mol_K": 289, "strongest_harmonic_infrared_bands_[cm⁻¹,km/mol]": [[1078, 19], [2385, 118], [3040, 31], [3111, 28], [3127, 24]], "atoms_Å": "P 0.000 0.000 0.000; H 0.249 0.892 -1.079; H 1.332 -0.497 -0.011; C -0.036 -1.769 -2.261; C -0.765 -1.363 -0.993; H 0.975 -2.113 -2.037; H -0.559 -2.576 -2.780; H 0.049 -0.926 -2.950; H -0.868 -2.213 -0.313; H -1.786 -1.038 -1.217"}}, {"species": "PH", "name": "phosphorus monohydride", "formula": "HP", "spin": "triplet", "⟨S²⟩_in_ωB97M-V": 2.004, "spins_tried": ["singlet", "triplet"], "starts_relaxed": {"by the learned potential": 18, "by DFT, until clearly higher": 2}, "in_PBE0-D3(BJ)": {"bonds_to_the_centre": [{"ligand": "H", "count": 1, "distances_Å": {"P–H": 1.427}, "bond_order": 1.0, "relaxed_force_constant_N_per_m": 323, "ligand's_intrinsic_charge_e": 0.02}], "centre's_charge_e": {"intrinsic": -0.02, "Bader": 0.52}, "centre's_intrinsic_spin_population": 2.04, "dipole_moment_D": 0.44, "highest_filled_level_eV": -7.4, "orbital_gap_eV": 4.52, "zero_point_energy_kJ_per_mol": 14.2, "entropy_at_298_K_J_per_mol_K": 196, "strongest_harmonic_infrared_bands_[cm⁻¹,km/mol]": [[2372, 63]], "atoms_Å": "P 0.000 0.000 0.000; H -0.622 0.498 1.184"}}, {"species": "C2H6", "name": "ethane", "formula": "C2H6", "smiles": "CC", "spin": "singlet"}], "run_times": ["search over shapes, conformers and spins, with the learned potential OrbMol-v2, 3 runs (2 to 10 atoms): 12 to 26 s each on 4 vCPUs (AMD EPYC, Intel Xeon).", "PBE0-D3(BJ) relaxations and vibrations, in the DFT code, 3 runs (2 to 10 atoms): 7 to 43 s each on 4 vCPUs (AMD EPYC).", "single points in four functionals, with PBE0's charges and bond orders, in the DFT code, 3 runs (2 to 10 atoms): 8 to 39 s each on 4 vCPUs (AMD EPYC).", "CCSD(T) in a triple-zeta basis, and MP2 in a quadruple-zeta one, in the DFT code (10 atoms): 24 s on 8 vCPUs (AMD EPYC).", "CCSD(T) in a triple-zeta basis, and MP2 in a quadruple-zeta one, in the DFT code, 2 runs (2 to 8 atoms): 4 to 8 s each on 4 vCPUs (AMD EPYC).", "search for the saddle point, with the learned potential OrbMol-v2 (10 atoms): 137 s on 4 vCPUs (AMD EPYC).", "PBE0-D3(BJ) saddle search and vibrations, in the DFT code (10 atoms): 124 s on 4 vCPUs (AMD EPYC).", "ωB97M-V saddle search, relaxations and vibrations, in the DFT code (10 atoms): 185 s on 4 vCPUs (AMD EPYC)."]}